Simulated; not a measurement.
{"series": "Capture at the levels of P_C–S_C in 4H-SiC", "what_changes": "the charge", "about": "These values are gathered from the members' own records, and the series may have further members that aren't given here. A pair of members is compared in the methods that have both. The methods disagree on it if two put it in opposite orders, each by more than any stated margin, and it's otherwise too close to tell if one is within that margin. Signs are counted likewise. A percentage is null where the mean size is within the margin. Agreement between methods doesn't show that they're right.", "quantities": [{"quantity": "the level above the valence band, in eV", "methods_and_checks": ["DFT, in supercells of 120 to 224 sites, with the screened hybrid HSE06, r²SCAN with 1/ε∞ of exact exchange (DD-r²SCAN), the middle-range hybrid HISS and plain r²SCAN. Each has its own band edges and its own curves, along the line between the two charges' minima. A small v is a vacancy. HSE06's levels passed their lab check, missing 55 measured ones, mostly in Si, Ge and GaN, by 0.13 eV on average (10% of the gap), while HISS's and r²SCAN's failed it. HSE06's differences within a host missed by 0.14 eV, nearly their own mean size, its only three in oxides were about 0.4 eV too shallow, and no gate oxide or silicon nitride was checked."], "members": [{"member": "(+3/+2)", "note": "It lies on the hexagonal site of C and the quasi-cubic site of C. Its own record has further notes.", "HSE06": 2.17, "DD-r²SCAN": 2.28, "HISS": 2.56, "r²SCAN": 1.7}, {"member": "(+2/+1)", "note": "It lies on the hexagonal site of C and the quasi-cubic site of C. Its own record has further notes.", "HSE06": 2.4, "DD-r²SCAN": 2.59, "HISS": 2.81, "r²SCAN": 1.99}, {"member": "(+1/0)", "note": "It lies on the hexagonal site of C and the quasi-cubic site of C. Its own record has further notes.", "HSE06": 3.08, "DD-r²SCAN": 3.21, "HISS": 3.55, "r²SCAN": 2.58}], "agreement": {"margin": 0.03, "all methods": {"on_each_member's_sign": {"disagree": 0}, "on_each_pair's_order": {"disagree": 0}}, "DD-r²SCAN against HSE06": {"on_each_member's_sign": {"disagree": 0}, "on_each_pair's_order": {"disagree": 0}, "mean_difference": 0.143, "mean_absolute_difference_as_percent_of_the_mean_size": 5.6, "mean_absolute_difference_in_changes_between_members_as_percent_of_their_mean_size": 8.8}, "HISS against HSE06": {"on_each_member's_sign": {"disagree": 0}, "on_each_pair's_order": {"disagree": 0}, "mean_difference": 0.423, "mean_absolute_difference_as_percent_of_the_mean_size": 16.6, "mean_absolute_difference_in_changes_between_members_as_percent_of_their_mean_size": 8.8}, "r²SCAN against HSE06": {"on_each_member's_sign": {"disagree": 0}, "on_each_pair's_order": {"disagree": 0}, "mean_difference": -0.46, "mean_absolute_difference_as_percent_of_the_mean_size": 18.0, "mean_absolute_difference_in_changes_between_members_as_percent_of_their_mean_size": 9.9}}}, {"quantity": "the mean of the two charges' relaxation energies, in eV", "methods_and_checks": ["DFT, in supercells of 120 to 224 sites, with the screened hybrid HSE06, r²SCAN with 1/ε∞ of exact exchange (DD-r²SCAN), the middle-range hybrid HISS and plain r²SCAN. Each has its own band edges and its own curves, along the line between the two charges' minima. A small v is a vacancy. These missed their lab check: 20 in HSE06, mostly in GaN, were too large by 0.17 eV on average (53% of their mean), as an offset and not a factor, though changes within a host were good to 28%."], "members": [{"member": "(+3/+2)", "note": "It lies on the hexagonal site of C and the quasi-cubic site of C. Its own record has further notes. HSE06's, DD-r²SCAN's, HISS's and r²SCAN's rest on an extended curve.", "HSE06": 0.42, "DD-r²SCAN": 0.55, "HISS": 0.56, "r²SCAN": 0.42}, {"member": "(+2/+1)", "note": "It lies on the hexagonal site of C and the quasi-cubic site of C. Its own record has further notes.", "HSE06": 0.43, "DD-r²SCAN": 0.47, "HISS": 0.52, "r²SCAN": 0.38}, {"member": "(+1/0)", "note": "It lies on the hexagonal site of C and the quasi-cubic site of C. Its own record has further notes. HSE06's, DD-r²SCAN's, HISS's and r²SCAN's rest on an extended curve.", "DD-r²SCAN": 0.48, "HISS": 0.45, "r²SCAN": 0.34}]}, {"quantity": "the classical barrier to capturing an electron, in eV, where the level is in the gap and the curves give one under 2.5", "methods_and_checks": ["DFT, in supercells of 120 to 224 sites, with the screened hybrid HSE06, r²SCAN with 1/ε∞ of exact exchange (DD-r²SCAN), the middle-range hybrid HISS and plain r²SCAN. Each has its own band edges and its own curves, along the line between the two charges' minima. A small v is a vacancy. These missed their lab check: half of 16 in HSE06 were 0.12 to 2.3 eV where the measured activation energy is under 0.09, so a high one doesn't show that the real capture is slow."], "members": [{"member": "(+3/+2)", "note": "It lies on the hexagonal site of C and the quasi-cubic site of C. Its own record has further notes. HSE06's is 0.3 to 0.7, by where the extension begins."}, {"member": "(+2/+1)", "note": "It lies on the hexagonal site of C and the quasi-cubic site of C. Its own record has further notes. HSE06's, HISS's and r²SCAN's rest on an extended curve."}, {"member": "(+1/0)", "note": "It lies on the hexagonal site of C and the quasi-cubic site of C. Its own record has further notes. HSE06's, DD-r²SCAN's, HISS's and r²SCAN's rest on an extended curve.", "HSE06": 0.03, "DD-r²SCAN": 0.01, "HISS": 0.04, "r²SCAN": 0.05}]}, {"quantity": "the classical barrier to capturing a hole, in eV, where the level is in the gap and the curves give one under 2.5", "methods_and_checks": ["DFT, in supercells of 120 to 224 sites, with the screened hybrid HSE06, r²SCAN with 1/ε∞ of exact exchange (DD-r²SCAN), the middle-range hybrid HISS and plain r²SCAN. Each has its own band edges and its own curves, along the line between the two charges' minima. A small v is a vacancy. These missed their lab check: half of 16 in HSE06 were 0.12 to 2.3 eV where the measured activation energy is under 0.09, so a high one doesn't show that the real capture is slow."], "members": [{"member": "(+3/+2)", "note": "It lies on the hexagonal site of C and the quasi-cubic site of C. Its own record has further notes."}, {"member": "(+2/+1)", "note": "It lies on the hexagonal site of C and the quasi-cubic site of C. Its own record has further notes."}, {"member": "(+1/0)", "note": "It lies on the hexagonal site of C and the quasi-cubic site of C. Its own record has further notes. HSE06's is over 0.6."}]}]}